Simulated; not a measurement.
{"formula": "HfZrCu", "space_group": "Cmcm", "property": "plasma frequency and Fermi velocity", "method": {"name": "r²SCAN", "program": "The DFT code and BoltzTraP2 26.3.1", "known_error": "In our tests on 28 metals, its plasma frequencies missed the measured ones by 13% in the median and were mostly too high, most of all in the magnets Fe and FeSn, at 1.7 and 2.6 times the measured."}, "notes": ["BoltzTraP2 interpolated the bands from 754 irreducible k-points. The sums over the Fermi surface are at 300 K, without spin–orbit coupling. The plasma frequency is Drude's, unscreened. All electrons are taken to have one mean free path λ, which isn't calculated. Correlations that make electrons heavier are left out."], "values": {"plasma_frequency_eV": 3.52, "rms_fermi_velocity_1e5_m_per_s": 4.28, "resistivity_times_mean_free_path_1e-16_ohm_m2": 18.5, "lowest_plasma_frequency_eV": 3.14, "highest_plasma_frequency_eV": 3.9, "resistivity_times_mean_free_path_along_best_axis_1e-16_ohm_m2": 15.0, "resistivity_times_mean_free_path_along_worst_axis_1e-16_ohm_m2": 25.4}, "structure": {"cell": {"a": 4.511, "b": 11.164, "c": 4.509}, "sites": [["Hf", "4c", 0, 0.0943, 0.25], ["Zr", "4c", 0, 0.4041, 0.25], ["Cu", "4c", 0, 0.7499, 0.25]], "relaxed_in": "r²SCAN", "starting_structure": "a calculated one from the Alexandria database"}, "ground_state": {"method": "r²SCAN", "program": "dft", "energy_above_hull_meV_per_atom": 6, "magnetic_order": "none"}, "notes_on_the_results": {"notes": ["The plasma frequency is 3.90 eV along c, 3.48 along a and 3.14 along b, with a root mean square of 3.52. On their own k-mesh, these sums have 0.49 states per eV and atom at the Fermi level.", "The resistivity times λ is 15.0 × 10⁻¹⁶ Ω m² along c, 17.8 along a and 25.4 along b, with a harmonic mean of 18.5.", "The remaining notes are on the crystal's structure and ground state.", "The crystal lies 6 meV per atom above another structure of this formula, one from OQMD in space group I4mm."]}, "run_times": {"this_property": ["r²SCAN single point with band energies (6 atoms, 420 k-points, bands at 117 k-points): 35 s on 4 vCPUs (Intel Xeon).", "r²SCAN single point with band energies, 4 runs (6 atoms, 420 k-points): from 13 s (bands at 335 k-points) to 23 s (bands at 754 k-points) on 16 vCPUs (Intel Xeon), summing to 66 s.", "BoltzTraP2, band interpolation and Boltzmann transport, 3 runs (6 atoms, 6 bands): from 5 s (117 irreducible k-points) to 7 s (754 irreducible k-points) on 4 vCPUs (AMD EPYC), summing to 18 s.", "Together these used 21 vCPU-minutes."]}}